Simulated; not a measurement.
{"formula": "C3HO6Tb", "space_group": "Pnma", "property": "refractive index and optical absorption", "method": {"name": "r²SCAN+rVV10 by independent particles, moved to HSE06's gap, without excitons, local fields, phonons or spin–orbit coupling", "program": "our DFT code", "known_error": "We have no test with 4f electrons held in the core, and in our tests on 54 other crystals with direct gaps over 1.2 eV, it missed the refractive index measured below the gap by 3% on average."}, "notes": ["The 4f electrons of Tb are held in the core, so every transition from or to them is missing, and the real crystal can absorb light below these onsets.", "The remaining notes are on the crystal's structure and ground state.", "Tb is calculated as trivalent, with its 4f electrons held in the core, so their moment and levels are left out. Its PAW file is pslibrary's, regenerated with an added f projector that was set by agreement with VASP.", "Tb's filled 4f level can really lie above the anions' bands, and narrow the gap greatly.", "The gap in r²SCAN+rVV10 is usually too narrow, unless a real 4f level lies inside it."], "structure": {"cell": {"a": 6.984, "b": 10.495, "c": 6.546}, "sites": [["Tb", "4c", 0.2017, 0.25, 0.1334], ["H", "4c", 0.2837, 0.25, 0.6192], ["C", "4c", 0.1281, 0.25, 0.6297], ["C", "8d", 0.0958, 0.5211, 0.9516], ["O", "4c", 0.0348, 0.25, 0.4629], ["O", "4c", 0.0543, 0.25, 0.8029], ["O", "8d", 0.0877, 0.6238, 0.8506], ["O", "8d", 0.24, 0.0456, 0.9794]], "relaxed_in": "r²SCAN+rVV10", "starting_structure": "a measured one from the Crystallography Open Database"}, "values": {"refractive_index_at_long_wavelengths": 1.71, "electronic_permittivity": 2.91, "refractive_index_at_589_nm": 1.73, "refractive_index_at_589_nm_by_polarisation": {"along a": 1.72, "along b": 1.74, "along c": 1.72}, "birefringence_at_long_wavelengths": 0.02, "birefringence_at_589_nm": 0.025, "abbe_number": 49, "onset_of_direct_absorption_at_1_per_μm_eV": 5.13, "onset_above_band_gap_eV": 0.14, "onset_of_direct_absorption_at_10_per_μm_eV": 6.04, "direct_absorption_at_589_nm_per_μm": 0, "efficiency_of_an_ideal_solar_cell_0.5_μm_thick_by_direct_absorption_percent": 0.0}, "ground_state": {"method": "r²SCAN+rVV10", "program": "our DFT code", "energy_above_hull_meV_per_atom": 73, "magnetic_order_without_4f_moments": "none"}, "notes_on_the_results": {"notes": ["Every transition is moved up by 1.32 eV, which makes the least direct gap 5.04 eV, as in HSE06. The band gap in HSE06 is 4.99 eV, and without phonons nothing is absorbed between the two.", "The transition across r²SCAN+rVV10's least direct gap, at Γ, is weak: its Kane energy 2|p|²/m is 0.02 eV, as a mean over polarisations (0.00 along a, 0.00 along b and 0.05 along c). The first transition at that point whose mean Kane energy is 1 eV or more lies 2.69 eV higher.", "Some polarisation reaches 1 per μm at 5.12 eV, and at 5.55 eV all of them do, a spread of 0.44 eV. By axis, it is first reached at 5.13 eV along a, 5.12 eV along b and 5.55 eV along c.", "Up to 12 eV, the mean ε₂, smoothed by 0.1 eV, has 6 peaks, of which the lowest in energy and the most prominent are 1.3 at 6.3 eV, 2.1 at 7.3 eV, 1.9 at 8.0 eV and 3.8 at 11.1 eV.", "The onsets share the error of HSE06's gap. In our tests on crystals other than halides to which it gave 4 to 6 eV, HSE06 missed 14 measured band gaps by 0.4 eV on average, nearly always too narrow, and 28 edges of absorption by as much, either way."]}, "run_times": {"this_property": ["Our DFT code, HSE06 single point with band energies (44 atoms, 18 k-points, bands at 6 k-points): 5.5 min on 16 vCPUs (AMD EPYC).", "Our DFT code, r²SCAN+rVV10 single point with independent-particle optics (44 atoms, 36 k-points, 18-point k-mesh for the optics, 253 bands, k·p interpolation between the k-points): 37 s on 16 vCPUs (AMD EPYC).", "Our DFT code, r²SCAN+rVV10 single point with independent-particle optics (44 atoms, 36 k-points, 1 k-point for the optics, 89 empty bands): 24 s on 16 vCPUs (AMD EPYC).", "Together these used 1.7 vCPU-hours."]}}